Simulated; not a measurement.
{"formula": "LaCo2AlC", "space_group": "Cmcm", "property": "magnetic moments under pressure", "method": {"name": "r²SCAN, from cells of slightly less and more volume with the shape and atoms relaxed, at 0 K", "program": "dft", "known_error": "In our tests of r²SCAN on three strongly magnetic metals, the net moment's fall with pressure was within 12% of the measured one in two of them, but three times too small in YFe₂, and in 29 crystals whose d ln m/d ln V was 1 or more, another meta-GGA found no magnetic order in half, and typically differed by a factor of two in the rest."}, "notes": ["The remaining notes are on the crystal's structure and ground state.", "r²SCAN puts the magnetic metals Cr, Fe and Co too low in energy beside many of their compounds, so one that has been made can seem unstable, most of all where that element is among its competing phases."], "caution": "The crystal's structure or ground state is in some doubt; see the notes after the results.", "structure": {"cell": {"a": 4.124, "b": 10.812, "c": 6.794}, "sites": [["La", "4c", 0, 0.4386, 0.25], ["Co", "8f", 0, 0.1575, 0.0671], ["Al", "4c", 0, 0.7231, 0.25], ["C", "4a", 0, 0, 0]], "relaxed_in": "r²SCAN", "starting_structure": "a calculated one from the Alexandria database"}, "values": {"log_moment_slope_with_log_volume": 8.51, "hydrostatic_bulk_modulus_GPa": 91.6}, "ground_state": {"method": "r²SCAN", "program": "dft", "energy_above_hull_meV_per_atom": 139, "magnetic_order": "antiferromagnetic"}, "notes_on_the_results": {"notes": ["With 2% less and more volume (steps of 0.02 in ln V), and the shape and atoms relaxed, in the same magnetic order, the pressure changes by +2.02 and −1.65 GPa, which is a bulk modulus of 91.6 GPa. Each 1% of volume changes a by 0.44%, b by 0.38% and c by 0.18%.", "The integral of the spin density's size, which is 0.46 μB per atom, changes by −17.49% when squeezed and by +16.54% when stretched, so d ln m/d ln V is 8.51.", "The remaining notes are on the crystal's structure and ground state.", "DFT often gives a metal weak moments that the real one lacks, so this one's may not be real."]}, "run_times": {"this_property": ["r²SCAN relaxation in a fixed cell, 6 runs (20 atoms, 288 k-points, spin-polarised): from 70 s (4 steps) to 2.7 min (5 steps) on 16 vCPUs (Intel Xeon), summing to 10 min."]}}